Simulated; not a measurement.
{"material": "amorphous SiO₂/largely crystalline HfO₂ with an oxide layer of 50% La and 50% Na, at 10.9×10¹⁴ cations/cm²", "family": "thinner and thicker dipole layers between amorphous silica and largely crystalline hafnia", "design": {"dopant": "Na", "codopant": "La", "share": 50, "cations": 12}, "added_cations_1e14_per_cm2": {"La": 5.44, "Na": 5.44}, "method": "Learned potentials made this structure. NEP89 quenched the two films, and PET-MAD relaxed them, and then, with every mass set to 25 u, melted the middle of the stack at 5000 K, held it at 3200 K for 4.5 ps, cooled it to 1400 K in 9 ps and then to 100 K, and relaxed it. r²SCAN at 500 eV (PAW, Γ point, dipole correction) then relaxed it for up to 12 steps, towards 0.12 eV/Å. Atoms tagged 0 stayed where the potentials put them, and those tagged 2 moved as one body. The undoped stacks' and crystalline oxides' values were calculated beforehand in the DFT code, with the same PAW files. A threshold shift is the vacuum step of a blank, which is the same stack with a layer of HfO₂, less this stack's. The blank's layer has as many cations as this one. What HSE06 adds to the blank is taken from a blank with eight. No cell was tested for whether bonds still join the silica to the hafnia.", "check_against_measurements": "At this dose the method failed its check. With La, Al and Y, mean shifts from the blank were 0.37 V off, where predicting no shift gives 0.29, though the three came out in the measured order. From the stack with no layer, which wasn't the check's zero, they were 0.20 V off. The measured values were interpolated or scaled from other doses, and the other elements and quantities are unchecked at this one. Measured with La alone, in other stacks: −55 mV for each 10¹⁴/cm² (Suarez-Segovia et al., IEEE Electron Device Letters), and −0.35 V from a cap of unknown dose (Sato et al., VLSI Symposium 2008). No measured shift was compared for Na.", "limits": "There is no silicon channel, gate metal or fixed charge, and the layer was put at the interface by hand. The potentials have no explicit long-range electrostatics. PET-MAD's energies favour large dipoles more than r²SCAN's do, so it probably exaggerates differences between layers. The slab's free faces can set its gap. The melt's height is fixed by an assumed volume for each oxide, which the added thickness mostly repeats.", "note": "This is one small glass. Its step scatters from glass to glass by 0.6 to 1.2 V, depending on the layer, so only the mean of many is a prediction. A state's shares are as the DFT code divides it among the atoms, and another division would give other shares.", "zero_of_the_shifts": "The blank only adds HfO₂ to HfO₂, which should shift nothing, yet its vacuum step lies 0.41 ± 0.05 V from that of the stack with no layer, for an unknown cause. So the zero of these shifts is unsure by about that much, and those from the blank were mostly more negative than the measured ones.", "threshold_shift_of_all_cells_V": {"mean": -1.613, "standard_error": 0.081, "cells": 126, "mean_from_the_stack_with_no_layer": -1.198}, "r2SCAN": {"vacuum_step_hafnia_less_silica_eV": -0.048, "slab_gap_eV": 3.962, "highest_filled_state_shares": {"O": 0.9, "Si": 0.0, "Hf": 0.02, "La": 0.06, "Na": 0.01}, "lowest_empty_state_shares": {"O": 0.62, "Si": 0.27, "Hf": 0.0, "La": 0.04, "Na": 0.06}, "threshold_shift_V": -1.868, "largest_force_left_eV_per_angstrom": 0.055, "dopants": {"La": {"effective_coordination_number": 4.92, "oxygen_bond_angstrom": 2.383, "share_of_its_oxygens_on_Si": 0.42, "share_of_its_oxygens_on_Hf": 0.54}, "Na": {"effective_coordination_number": 3.89, "oxygen_bond_angstrom": 2.423, "share_of_its_oxygens_on_Si": 0.67, "share_of_its_oxygens_on_Hf": 0.29}}, "Si_O_Si_bridges": 42, "oxygens_on_one_Si": 12, "O_O_bonds": 0}, "structure_from_the_learned_potentials": {"cell_angstrom": [10.5, 10.5, 30.0], "elements": "O Si Si Si O O O Si O O O Si Si O Si O Si Si Si O Si O O Si O O O Si Si O O O O O Si O O Si O O Si O O O O Si O O Si O O O O Si O Si O O O Si Si O O Si O O O O O O O O O O O O O O O Hf O O O Hf O O O Hf O O Hf O Hf O O O O Hf O O O Hf O O Hf O O Hf Hf Hf O O O Hf O Hf O O O O O Hf Hf Hf Hf O O O Hf Hf O O Hf O O O Hf Hf Hf O Hf O O O La O O O La Na O La O O O Na Na O O Na Na O La La La Na O O", "tags": "001111000001101110010001101001100011101001111100110101001111100011011110122121111112121212212111211222211221211221212212121221111222122211212221111111111111111111111111", "positions_angstrom": [[3.377, 3.662, 5.89], [4.443, 4.417, 6.874], [7.084, 6.502, 9.011], [4.822, 6.771, 13.82], [9.059, 2.93, 14.527], [2.319, 7.096, 11.639], [4.053, 10.207, 8.339], [3.452, 9.07, 7.336], [10.32, 10.194, 5.704], [0.429, 7.787, 6.987], [9.6, 4.135, 7.202], [5.852, 8.988, 11.972], [3.932, 9.99, 9.969], [0.727, 4.237, 5.246], [6.166, 2.884, 12.146], [4.595, 0.93, 10.401], [1.469, 8.378, 11.147], [1.226, 7.245, 8.336], [0.24, 4.218, 8.32], [5.63, 7.518, 12.562], [5.361, 7.169, 6.819], [0.87, 9.965, 8.159], [9.397, 2.346, 5.213], [7.919, 9.352, 9.982], [0.569, 1.414, 10.046], [4.699, 8.564, 6.432], [6.2, 2.554, 8.973], [9.644, 3.925, 5.615], [10.428, 0.563, 8.834], [2.513, 9.656, 10.615], [9.274, 10.135, 9.6], [4.219, 6.012, 6.751], [7.773, 5.666, 7.846], [6.551, 6.678, 5.826], [0.305, 2.806, 10.883], [5.074, 3.573, 11.085], [10.174, 3.806, 9.755], [0.819, 9.331, 6.659], [5.284, 2.241, 13.336], [2.749, 7.837, 8.174], [1.814, 3.294, 6.093], [7.964, 7.711, 9.667], [9.618, 2.551, 11.992], [6.18, 6.52, 14.736], [6.892, 1.687, 11.294], [6.079, 5.842, 16.237], [6.019, 4.172, 6.482], [0.948, 5.666, 8.432], [6.159, 1.22, 9.918], [6.821, 10.388, 9.28], [9.992, 1.498, 7.58], [0.572, 9.002, 12.297], [1.41, 1.772, 5.683], [5.393, 3.878, 9.495], [2.364, 9.515, 6.208], [7.235, 5.285, 6.336], [4.101, 5.455, 13.259], [1.604, 3.36, 11.594], [0.716, 7.866, 9.749], [5.237, 0.744, 14.154], [8.973, 3.639, 13.065], [4.112, 3.984, 8.399], [5.928, 7.349, 8.346], [10.37, 1.303, 5.999], [9.678, 5.061, 13.062], [6.502, 0.713, 15.115], [1.483, 3.366, 7.691], [7.416, 9.314, 11.558], [4.977, 8.886, 10.585], [6.231, 5.297, 9.777], [7.342, 3.804, 12.744], [8.346, 4.826, 5.22], [5.448, 2.047, 17.447], [3.458, 5.297, 22.969], [10.456, 0.046, 22.966], [8.709, 0.847, 21.102], [6.956, 7.824, 22.779], [6.521, 8.52, 19.42], [5.379, 6.978, 17.178], [3.33, 10.065, 20.806], [1.676, 8.896, 21.003], [6.765, 5.758, 19.159], [3.754, 7.651, 14.64], [10.457, 3.823, 24.355], [1.671, 0.88, 21.147], [8.705, 2.529, 24.726], [7.236, 3.095, 19.565], [1.707, 1.16, 23.249], [1.777, 3.603, 20.836], [5.206, 7.782, 24.735], [3.458, 3.822, 24.352], [3.353, 5.955, 18.987], [5.208, 1.159, 23.249], [7.063, 0.573, 19.07], [5.151, 6.057, 21.105], [2.07, 7.995, 17.534], [3.455, 2.57, 22.766], [8.781, 1.828, 19.142], [5.11, 3.506, 20.819], [1.711, 4.969, 24.786], [3.457, 0.044, 22.963], [8.707, 6.415, 23.266], [1.706, 2.529, 24.72], [8.713, 5.538, 21.112], [1.774, 7.487, 19.465], [8.707, 10.226, 24.783], [10.458, 5.299, 22.974], [7.108, 9.938, 20.729], [10.456, 9.079, 24.362], [1.64, 2.103, 19.427], [3.779, 8.453, 19.742], [5.207, 2.528, 24.721], [10.449, 2.574, 22.768], [0.165, 2.242, 15.773], [5.207, 4.968, 24.785], [10.418, 9.858, 20.712], [10.448, 7.826, 22.78], [8.704, 7.783, 24.741], [0.013, 0.654, 19.143], [6.956, 2.572, 22.767], [10.168, 3.213, 19.614], [8.706, 1.162, 23.252], [6.838, 4.665, 20.768], [5.209, 6.411, 23.263], [6.958, 3.821, 24.354], [8.712, 8.787, 20.823], [5.242, 0.513, 21.094], [1.794, 6.106, 21.162], [5.215, 1.992, 19.397], [3.457, 9.077, 24.358], [6.959, 5.297, 22.971], [1.708, 10.224, 24.78], [0.118, 4.839, 20.711], [5.206, 10.224, 24.781], [1.704, 7.783, 24.733], [8.709, 4.97, 24.787], [5.171, 7.07, 19.211], [3.444, 4.663, 20.565], [6.957, 9.077, 24.361], [8.979, 2.092, 17.136], [1.707, 6.412, 23.263], [6.958, 0.044, 22.966], [3.455, 7.822, 22.778], [0.294, 5.959, 19.099], [8.697, 7.234, 18.811], [1.418, 2.188, 17.399], [3.4, 0.79, 19.24], [1.622, 3.451, 14.996], [9.089, 6.801, 14.955], [3.181, 1.929, 12.189], [0.074, 8.569, 19.145], [3.446, 2.647, 16.356], [0.807, 6.482, 15.017], [3.772, 0.801, 14.79], [3.449, 3.247, 18.952], [0.279, 9.586, 17.111], [6.753, 9.705, 17.016], [0.429, 0.507, 15.097], [5.285, 10.11, 12.962], [9.853, 0.22, 12.99], [4.302, 6.433, 10.951], [7.625, 5.346, 16.431], [2.723, 6.387, 16.35], [1.672, 5.325, 13.1], [7.093, 2.889, 16.056], [2.166, 9.482, 14.267], [8.786, 8.128, 16.675], [5.065, 4.565, 16.166]]}, "structure_after_r2SCAN": {"cell_angstrom": [10.5, 10.5, 30.0], "elements": "O Si Si Si O O O Si O O O Si Si O Si O Si Si Si O Si O O Si O O O Si Si O O O O O Si O O Si O O Si O O O O Si O O Si O O O O Si O Si O O O Si Si O O Si O O O O O O O O O O O O O O O Hf O O O Hf O O O Hf O O Hf O Hf O O O O Hf O O O Hf O O Hf O O Hf Hf Hf O O O Hf O Hf O O O O O Hf Hf Hf Hf O O O Hf Hf O O Hf O O O Hf Hf Hf O Hf O O O La O O O La Na O La O O O Na Na O O Na Na O La La La Na O O", "tags": "001111000001101110010001101001100011101001111100110101001111100011011110122121111112121212212111211222211221211221212212121221111222122211212221111111111111111111111111", "positions_angstrom": [[3.377, 3.662, 5.89], [4.443, 4.417, 6.874], [7.082, 6.495, 9.013], [4.961, 6.653, 13.714], [9.246, 2.886, 14.502], [2.353, 7.064, 11.567], [4.053, 10.207, 8.339], [3.452, 9.07, 7.336], [10.32, 10.194, 5.704], [0.429, 7.787, 6.987], [9.6, 4.135, 7.202], [5.896, 8.925, 11.927], [3.952, 9.98, 9.974], [0.727, 4.237, 5.246], [6.252, 2.83, 12.125], [4.635, 0.908, 10.401], [1.491, 8.354, 11.127], [1.226, 7.245, 8.336], [0.24, 4.218, 8.32], [5.744, 7.427, 12.46], [5.361, 7.169, 6.819], [0.87, 9.965, 8.159], [9.397, 2.346, 5.213], [7.932, 9.343, 9.953], [0.61, 1.401, 10.019], [4.699, 8.564, 6.432], [6.198, 2.527, 8.922], [9.644, 3.925, 5.615], [10.428, 0.563, 8.834], [2.53, 9.631, 10.598], [9.277, 10.142, 9.581], [4.219, 6.012, 6.751], [7.773, 5.666, 7.846], [6.551, 6.678, 5.826], [0.356, 2.783, 10.86], [5.148, 3.519, 11.076], [10.186, 3.785, 9.748], [0.819, 9.331, 6.659], [5.376, 2.147, 13.293], [2.749, 7.837, 8.174], [1.814, 3.294, 6.093], [7.983, 7.704, 9.631], [9.685, 2.496, 11.968], [6.318, 6.378, 14.616], [6.969, 1.662, 11.226], [6.262, 5.702, 16.119], [6.019, 4.172, 6.482], [0.948, 5.666, 8.432], [6.185, 1.2, 9.88], [6.833, 10.363, 9.231], [9.992, 1.498, 7.58], [0.593, 8.956, 12.28], [1.41, 1.772, 5.683], [5.41, 3.847, 9.486], [2.364, 9.515, 6.208], [7.235, 5.285, 6.336], [4.223, 5.355, 13.133], [1.668, 3.339, 11.542], [0.705, 7.866, 9.737], [5.389, 0.656, 14.118], [9.07, 3.588, 13.05], [4.112, 3.984, 8.399], [5.928, 7.349, 8.346], [10.37, 1.303, 5.999], [9.765, 5.017, 12.987], [6.726, 0.618, 14.977], [1.483, 3.366, 7.691], [7.448, 9.297, 11.521], [4.995, 8.859, 10.555], [6.231, 5.276, 9.752], [7.434, 3.724, 12.753], [8.346, 4.826, 5.22], [5.663, 1.847, 17.388], [3.694, 5.022, 22.886], [10.692, -0.229, 22.883], [8.95, 0.618, 21.021], [7.192, 7.55, 22.696], [6.744, 8.285, 19.378], [5.579, 6.824, 17.082], [3.561, 9.843, 20.722], [1.911, 8.672, 20.951], [6.98, 5.528, 19.046], [3.902, 7.538, 14.537], [10.694, 3.548, 24.272], [1.894, 0.646, 21.066], [8.942, 2.255, 24.643], [7.471, 2.879, 19.469], [1.943, 0.885, 23.166], [2.008, 3.383, 20.766], [5.442, 7.507, 24.652], [3.694, 3.547, 24.269], [3.576, 5.741, 18.889], [5.445, 0.884, 23.166], [7.306, 0.346, 18.987], [5.38, 5.828, 21.008], [2.3, 7.852, 17.492], [3.692, 2.296, 22.682], [9.021, 1.601, 19.079], [5.349, 3.282, 20.746], [1.947, 4.695, 24.703], [3.693, -0.231, 22.88], [8.943, 6.14, 23.183], [1.942, 2.254, 24.637], [8.939, 5.322, 21.017], [2.005, 7.279, 19.415], [8.943, 9.951, 24.7], [10.694, 5.024, 22.89], [7.341, 9.717, 20.652], [10.692, 8.804, 24.278], [1.858, 1.889, 19.369], [4.006, 8.225, 19.685], [5.443, 2.253, 24.638], [10.686, 2.3, 22.685], [0.372, 2.148, 15.718], [5.444, 4.694, 24.702], [10.654, 9.639, 20.642], [10.684, 7.551, 22.697], [8.94, 7.508, 24.658], [0.253, 0.435, 19.056], [7.192, 2.298, 22.683], [10.389, 2.988, 19.57], [8.942, 0.888, 23.168], [7.068, 4.45, 20.664], [5.445, 6.136, 23.18], [7.194, 3.547, 24.271], [8.942, 8.568, 20.758], [5.476, 0.283, 21.009], [2.037, 5.875, 21.078], [5.444, 1.768, 19.337], [3.693, 8.803, 24.275], [7.195, 5.023, 22.888], [1.944, 9.95, 24.697], [0.347, 4.623, 20.624], [5.442, 9.95, 24.698], [1.94, 7.508, 24.65], [8.945, 4.696, 24.704], [5.394, 6.853, 19.124], [3.677, 4.442, 20.479], [7.193, 8.802, 24.278], [9.215, 1.925, 17.077], [1.943, 6.137, 23.18], [7.194, -0.23, 22.883], [3.691, 7.548, 22.695], [0.527, 5.738, 19.012], [8.911, 7.043, 18.76], [1.612, 2.05, 17.341], [3.621, 0.573, 19.162], [1.822, 3.384, 14.946], [9.239, 6.749, 14.889], [3.24, 1.986, 12.334], [0.305, 8.346, 19.095], [3.652, 2.534, 16.348], [0.954, 6.398, 14.952], [3.958, 0.699, 14.825], [3.683, 3.026, 18.895], [0.502, 9.446, 17.073], [7.001, 9.589, 16.923], [0.622, 0.435, 14.998], [5.325, 10.017, 12.936], [9.944, 0.18, 13.011], [4.32, 6.433, 10.873], [7.814, 5.241, 16.302], [2.924, 6.276, 16.295], [1.784, 5.27, 13.064], [7.32, 2.747, 16.072], [2.343, 9.4, 14.227], [8.952, 8.036, 16.631], [5.277, 4.405, 16.081]]}, "run_times": ["melt and quench of 2 cells with the learned potential PET-MAD, 64 runs (168 atoms): 3,001 to 10,819 s each on 4 vCPUs (AMD EPYC, Intel Xeon).", "r²SCAN relaxation, 126 runs (168 atoms): 140 to 1,086 s each on 16 vCPUs (AMD EPYC, Intel Xeon).", "HSE06 single point, 4 runs (168 atoms): 629 to 934 s each on 16 vCPUs (AMD EPYC, Intel Xeon)."]}